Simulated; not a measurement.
{"formula": "In2TiO3", "space_group": "Pnma", "property": "surface energy and band edges", "of": {"face": "(0 0 1)", "terminations": ["In, with half a plane of In at 1.16 Å, O at 1.44 Å and O at 2.76 Å beneath it as cut", "In, with half a plane of In at 1.16 Å, O at 1.44 Å and O at 2.76 Å beneath it as cut"]}, "method": {"name": "r²SCAN+U (U = 1.4 eV on Ti) on a slab", "program": "dft"}, "notes": ["The cut isn't flat, but goes round some atoms.", "The cut breaks 8.9 In–O (2.23 to 2.48 Å) bonds per nm², for the two new faces together.", "The slab's two sides end in the same planes, but their atoms may lie differently, so its energy and stress are their means, and any pair of numbers has one for each.", "With a U, the d or f electrons at a face may have several states, and no other was sought.", "The slab is bare and stoichiometric. A learned potential (PET-OMat) chose its cut and starting positions, from which r²SCAN+U relaxed it.", "The remaining notes are on the crystal's structure and ground state.", "In our tests on oxides, the gap in r²SCAN with a U missed measured ones by 0.5 eV on average, and was about as often too wide as too narrow."], "caution": "Some of these results are doubtful; see the notes after them.", "values": {"mean_surface_energy_J_per_m2": null, "ionisation_energy_eV": null, "electron_affinity_eV": null}, "structure": {"cell": {"a": 12.194, "b": 3.67, "c": 9.59}, "sites": [["In", "4c", 0.1005, 0.25, 0.1274], ["In", "4c", 0.1526, 0.25, 0.7513], ["Ti", "4c", 0.4021, 0.25, 0.9507], ["O", "4c", 0.0489, 0.25, 0.4404], ["O", "4c", 0.3011, 0.25, 0.0852], ["O", "4c", 0.334, 0.25, 0.778]], "relaxed_in": "r²SCAN+U (U = 1.4 eV on Ti)", "starting_structure": "a guess, made by putting other elements into another crystal's structure, and relaxing or resizing it with learned potentials", "slab": {"atoms": 96, "thickness_A": 19.2, "surface_cell": {"a": 7.34, "b": 12.19, "gamma": 90.0}}}, "ground_state": {"method": "r²SCAN+U", "program": "dft", "energy_above_hull_meV_per_atom": 119, "magnetic_order": "none"}, "notes_on_the_results": {"notes": ["More than 3.5 Å below the face, neighbouring atoms move 0.6 Å against each other as the slab relaxes, so it may no longer be a piece of this crystal. So its figures are unreliable, and none is given as a value.", "The remaining notes are on the crystal's structure and ground state.", "The crystal's relaxation moved far from the starting structure."], "on_the_method": {"known_error": "None applies, since it gives no value."}}, "run_times": {"this_property": ["The learned potential PET-OMat, first guess at the structure, which DFT may not use (24 atoms): 12 s on 4 vCPUs (AMD EPYC).", "The learned potential PET-OMat, screening and relaxations of candidate slabs, 4 runs: from 1.9 min (at most 128 atoms, 1 face) to 9.2 min (at most 128 atoms, 13 faces) on 16 vCPUs, summing to 23 min.", "r²SCAN+U relaxation in a fixed cell, 5 runs (cell with vacuum): from 61 s (48 atoms, 6 k-points, 11 steps) to 4.8 min (96 atoms, 6 k-points, 12 steps) on 16 vCPUs (Intel Xeon), summing to 13 min.", "r²SCAN+U single point, 8 runs: from 15 s (48 atoms, 18 k-points) to 1.8 min (96 atoms, 6 k-points, cell with vacuum) on 16 vCPUs, summing to 5.3 min.", "r²SCAN+U single point, 2 runs: 31 s (24 atoms, 48 k-points) and 49 s (48 atoms, 4 k-points, cell with vacuum) on 4 vCPUs (Intel Xeon).", "r²SCAN+U single point with band energies, 2 runs (cell with vacuum): 44 s (72 atoms, 12 k-points, bands at 21 k-points) and 5.5 min (96 atoms, 9 k-points, bands at 17 k-points) on 16 vCPUs.", "r²SCAN+U single point with band energies, 2 runs (24 atoms, bands at 1 k-point): 24 s (24 k-points) and 39 s (48 k-points) on 4 vCPUs (Intel Xeon).", "HSE06 single point with band energies (24 atoms, 48 k-points, bands at 3 k-points): 55 s on 32 vCPUs (Intel Xeon).", "HSE06 single point, 2 runs (48 atoms, 4 k-points, cell with vacuum): 32 to 75 s each on 16 vCPUs.", "Together these used 14 vCPU-hours.", "These runs were for 3 cuts of its faces together."]}}